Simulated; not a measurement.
{"formula": "Y6C3Te2", "space_group": "C2/m", "property": "vacancy", "of": {"defect": "Te vacancy", "charge": 0}, "method": {"name": "r²SCAN supercell, relaxed in a fixed cell", "program": "dft", "known_error": "In 25 pure metals the vacancy's energy was 0.3 eV from the measured one on average and up to 1.1 eV off; no alloy or metallic compound was checked, and of magnetic compounds only two oxides, whose O vacancies were 0.3 and 0.9 eV too high."}, "notes": ["It is in a ferromagnetic supercell of 55 atoms that repeats every 11.2 Å.", "In the compound the chemical potential of Te is at most its element's, and wherever it is lower, the vacancy costs less by as much.", "The values leave out spin–orbit coupling.", "The remaining notes are on the crystal's structure and ground state.", "r²SCAN can give a metal moments that are too large, or that the real one lacks, and can choose the wrong order."], "structure": {"cell": {"a": 6.49, "b": 11.252, "c": 7.405, "beta": 107.13}, "sites": [["Y", "4i", 0.2708, 0, 0.8187], ["Y", "8j", 0.228, 0.1674, 0.1851], ["C", "2a", 0, 0, 0], ["C", "4g", 0, 0.3297, 0], ["Te", "4h", 0, 0.1658, 0.5]], "relaxed_in": "r²SCAN", "starting_structure": "a calculated one from the Alexandria database"}, "values": {"formation_energy_with_its_atom_put_in_its_element_eV": 3.53, "the_same_with_no_atom_moved_eV": 3.76, "element_as": "trigonal Te (space group P3_121)", "change_of_net_moment_muB": 0.9}, "ground_state": {"method": "r²SCAN", "program": "dft", "energy_above_hull_meV_per_atom": 0, "magnetic_order": "ferromagnetic"}, "notes_on_the_results": {"notes": ["Relaxing moves the nearest atoms: 6 Y by 0.03 Å outwards.", "A learned potential (PET-OMat) gave DFT its first guess, and found no other low minimum by pushing the atoms around this vacancy."]}, "run_times": {"this_property": ["The learned potential PET-OMat, relaxations of a supercell with a vacancy (54 atoms, 1 defect position): 26 s on 16 vCPUs (AMD EPYC).", "r²SCAN relaxation in a fixed cell, 2 runs (18 k-points, spin-polarised, 4 steps): 88 s (54 atoms) and 2.0 min (55 atoms) on 16 vCPUs.", "r²SCAN single point, 3 runs (spin-polarised): from 2.7 min (11 atoms, 600 k-points) to 7.0 min (54 atoms, 120 k-points) on 16 vCPUs (Intel Xeon), summing to 13 min.", "r²SCAN single point (11 atoms, 90 k-points, spin-polarised): 31 s on 4 vCPUs (Intel Xeon).", "Together these used 4.5 vCPU-hours.", "Its runs, timed or not, include those on the perfect crystal, but not any shared ones behind its element's energy."]}}